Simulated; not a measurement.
{"formula": "BaAu2Zn2In", "space_group": "P-3m1", "property": "Mössbauer parameters", "of": {"nucleus": "197Au"}, "method": {"name": "r²SCAN", "program": "dft", "known_error": "Those of linear gold(I) were 11 to 38% too small, and those of square-planar gold(III) up to 1.9 mm/s off, most of all where the measured one is near zero."}, "notes": ["Spin–orbit coupling is left out, which can move the gradients at and beside Au and In. In our tests it moved some heavy elements' by next to nothing, and Bi's in Bi₂Se₃ by over half.", "The line was fitted to shifts from −1.47 to +2.45 mm/s, so one outside that range may be further off."], "values": {"sites": {"Au": {"isomer_shift_mm_per_s": null, "quadrupole_splitting_mm_per_s": 1.51, "Vzz_1e21_V_per_m2": 14.3, "asymmetry": 0, "Vzz_axis": "along c"}}}, "structure": {"cell": {"a": 4.517, "c": 7.824}, "sites": [["Ba", "1a", 0, 0, 0], ["Au", "2d", "1/3", "2/3", 0.3094], ["Zn", "2d", "1/3", "2/3", 0.6868], ["In", "1b", 0, 0, 0.5]], "relaxed_in": "r²SCAN", "starting_structure": "a calculated one from the Alexandria database"}, "ground_state": {"method": "r²SCAN", "program": "dft", "energy_above_hull_meV_per_atom": 70, "magnetic_order": "none"}, "notes_on_the_results": {"notes": ["The parameters are for atoms at rest. Velocities are for the γ ray of 77.3 keV. The splitting has the sign of eQVzz, for the ground level's tabulated quadrupole moment Q of +547 mb (Stone, IAEA, INDC(NDS)-0833, 2021).", "At Au the isomer shift comes out as +4.92 mm/s.", "At Au, a coarser mesh of k-points changes the quadrupole splitting by 0.16 mm/s.", "By Löwdin's projections in the DFT code, Au's d orbitals hold 9.70 electrons, and dxy + dx²−y² − (dxz + dyz)/2 − dz² is −0.04, with z along the axis of Vzz. These counts move charge from anions to cations, so they compare only between sites with like neighbours, and to about 0.03 electron. A positive imbalance makes Vzz more positive, but uneven p orbitals, which aren't counted, often outweigh it.", "The isomer shift is against a source in Pt, from the density at the nucleus by a straight line that is fitted to the measured shifts of 12 sites. It misses those by nearly a fifth of their range, so the shift isn't given as a value."]}, "run_times": {"this_property": ["r²SCAN single point with electric field gradients (6 atoms, 3,564 k-points): 24 s on 4 vCPUs (AMD EPYC).", "r²SCAN single point with electric field gradients on a coarser k-mesh as a check (6 atoms, 1,536 k-points): 43 s on 4 vCPUs (Intel Xeon).", "r²SCAN single point (6 atoms, 847 k-points): 20 s on 4 vCPUs (AMD EPYC).", "Together these used 5.8 vCPU-minutes."]}}